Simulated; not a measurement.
{"fragment": "SiH4", "formula": "SiH4", "covered_by": "Rh*, 32 in the cell, or 20.2 a nm²", "face": "MnP-type RhSi(011)", "about": "Part of a network of reactions for the thermal atomic layer deposition of RhSi on itself. The slab was cut from the crystal at rev-vdW-DF2's lattice (a = 5.570, b = 3.107, c = 6.393 Å), and is 7.0 Å thick, with its lowest 50% of atoms held and Si outermost. In rev-vdW-DF2 it had the lowest surface energy of 38 endings of 9 low-index faces that aren't polar, each in its smallest cell, at chemical potentials midway between those of the film's equilibria with its two neighbouring solids. In rev-vdW-DF2's tests of this slab with Cl, CO and an adatom, a finer k-mesh than the energies' moved an energy of adsorption by up to 0.02 eV (1.2%), and more held layers by 0.05 eV (3.8%), where the percentages are of those energies' mean size. The film is taken to be this form of the crystal, though it may grow in another, or be amorphous.", "method": "Plane-wave PAW DFT in our DFT code. rev-vdW-DF2 made the structures and vibrations, from starts that learned potentials proposed, and r²SCAN+rVV10, optB88-vdW and RPBE are single points on those structures. optB88-vdW is close kin to rev-vdW-DF2, so their agreement shows little. RPBE has no dispersion, so it binds large fragments too weakly, to the slab and to each other. A star marks what is adsorbed. Energies are electronic, with no zero-point energy unless they say so. PET-MAD ran with D3 dispersion. The slab is Rh48Si48, with its lowest 48 atoms held, in a cell of 1.58 nm² by 27.5 Å, with a dipole correction. Its k-mesh is 2×2 shifted for structures and 2×2 shifted for energies, which are extrapolated from a Gaussian smearing of 0.2 eV. Each energy had a search for lower electronic states. rev-vdW-DF2's also tested for a magnet, and the other methods have spin only where it found one. In a bond or a structure the slab's atoms are marked (s) and the layer's (l), and z is from the slab's highest atom under the layer alone. Atoms count as bonded within 1.22 times the sum of their covalent radii plus 0.1 Å, and hollows of different stacking aren't told apart. The layer serves as the surface. Its atoms stay near their places in the lowest arrangement found in which all touch the slab, and none of the slab's moves by over about 1.8 Å. Each energy is taken against that layer alone. Whatever the equation names is added to the whole layer. Whether such a layer would form, or last at a process's temperature, isn't tested here.", "the_layer_alone_in_rev-vdW-DF2": {"copies_by_their_bonds": {"Rh to 4 Rh and 2 Si": 8, "Rh to 1 Rh and 2 Si": 8, "Rh to 1 Si": 8, "Rh to 1 Rh and 1 Si": 8}, "contacts_of_bonding_length_between_copies": {"Rh–Rh": 96}, "it_rebuilds_the_face": "It moves atoms of the slab by up to about 0.8 Å."}, "known_errors": ["Against 9 binding energies of H, O and small molecules on Ru, Rh and Ir, derived from measurements, the mean absolute error was 0.33 eV (29% of the mean size) in rev-vdW-DF2, 0.49 (43%) in r²SCAN+rVV10, 0.33 (29%) in optB88-vdW and 0.29 (25%) in RPBE. In rev-vdW-DF2, all of them were too strong. RPBE's error is mostly that of NH₃ and two alkanes, which it binds too weakly or not at all. In rev-vdW-DF2, 7 differences between them of over 0.2 eV (0.61 on average) were 25% off, and 100% had the right sign. So rev-vdW-DF2 missed our pass mark (0.2 eV and 25%, with differences under 50% off and 85% right in sign). Trends between faces are barely tested. No measured case had a halogen, a precursor or a large ligand, or was on Mo or a compound.", "That check is of clean faces. Among spectators only two values were checked, water's binding among O on Ru and CO's barrier to burning among O on Rh (with 0.44 of a layer, against the measured 0.5), and the mean absolute error was 0.18 eV (20% of the mean size) in rev-vdW-DF2, 0.33 (37%) in r²SCAN+rVV10, 0.18 (21%) in optB88-vdW and 0.27 (30%) in RPBE. These are too few for a pass.", "A lower arrangement may exist. A fragment that is no step's reactant has seldom had such a start.", "Of 161 random states and tops on covered faces, a search twice as long from another seed found one lower by over 0.1 eV for 29 (18%), by 1.12 eV at most, and only a higher one for 25. It found one for 1 of the 2 that had none.", "In 14 random cases with no spin in the narrower cells, VASP's r²SCAN+rVV10 gave the saddles' heights over their two ends within 0.008 eV of this program's on average (1.0% of their mean size), and 0.04 eV at worst."], "search": "The learned potential PET-MAD relaxed 32 starts. The starts brought the free molecule down onto the layer, so a lower form may lie behind a barrier. Another learned potential relaxed the lowest again, with more starts. DFT relaxed 4 of the proposed structures.", "outcome": "No minimum was found in which it and the layer both stay whole. In rev-vdW-DF2 the lowest of the starts that broke gave SiH* + 3 H*.", "run_times": ["a search for a fragment's layers with the learned potential PET-MAD (132 atoms): 3,037 s on 16 vCPUs (AMD EPYC).", "anneals by molecular dynamics, and relaxations with a learned potential, and not DFT (128 atoms): 124 s on one shared H100.", "relaxations with a learned potential, and not DFT, 2 runs (128 to 133 atoms): 2 to 19 s each on one shared H100.", "rev-vdW-DF2 relaxation of a slab in our DFT code, 8 runs (128 to 133 atoms): 249 to 1,195 s each on 16 vCPUs (AMD EPYC, Intel Xeon).", "rev-vdW-DF2 single point on a slab in our DFT code, with a search for lower electronic states, 3 runs (128 atoms): 83 to 653 s each on 16 vCPUs (AMD EPYC, Intel Xeon).", "a search for a fragment's poses with the learned potential PET-MAD (133 atoms): 271 s on 16 vCPUs (AMD EPYC).", "r²SCAN+rVV10 single point on a slab in our DFT code, with a search for lower electronic states (128 atoms): 228 s on 16 vCPUs (AMD EPYC).", "optB88-vdW single point on a slab in our DFT code, with a search for lower electronic states (128 atoms): 60 s on 16 vCPUs (AMD EPYC).", "RPBE single point on a slab in our DFT code, with a search for lower electronic states (128 atoms): 65 s on 16 vCPUs (Intel Xeon)."]}